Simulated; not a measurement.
{"formula": "Y2Co2Ga3", "space_group": "C2/m", "property": "orbital make-up of the electronic states", "method": {"name": "r²SCAN, with Löwdin's projections of the states", "program": "our DFT code", "known_error": "In our tests on 61 crystals, our DFT code and VASP agreed within 0.05 eV on a centre and 1 point on a share nine times in ten, but another choice of orbitals often changes a share by 10 to 60% of itself, and typically moves a centre by 0.1 eV, or by 0.3 for an early metal's d and 0.7 for a metal's p."}, "notes": ["Our DFT code projects the states on free atoms' orbitals, made orthogonal by Löwdin's method, and our own script averages over energy, so counts and shares are approximate.", "A shell's centre is the mean energy of the middle 80% of its filled states, over all its element's atoms, and its marks are the means around their 10% and 90% points. Its count includes its share of the bonds, so a formally empty shell has one too.", "Energies are from the Fermi level, and states are counted down to −12 eV, or −17 for Y 4d, Ga 4s and Ga 4p. A shell may have gaps between its marks, so its centre is a mean and needn't be a level. Weight in a distant band can pull a mark far out, and the centre too.", "Densities of states are of both spins, and are converged to about 5%, except beside narrow peaks and in dips. Those at the Fermi level are averaged over about 0.1 eV, so beside a steep edge they take in its tail.", "The rest of the states lies in shells that aren't named, such as most elements' outer s, or in no orbital, as between the atoms. Most metals' empty p shells aren't projected on, so their neighbours' counts and shares take in part of that weight.", "The d shell of Y is wide enough to take in part of the neighbours' states, so its weight in the filled states and at the Fermi level can be too high.", "The remaining notes are on the crystal's structure and ground state.", "r²SCAN puts the magnetic metals Cr, Fe and Co too low in energy beside many of their compounds, so one that has been made can seem unstable, most of all where that element is among its competing phases.", "r²SCAN can give a metal moments that are too large, or that the real one lacks, and can choose the wrong order."], "caution": "The crystal's structure or ground state is in some doubt; see the notes after the results.", "structure": {"cell": {"a": 10.046, "b": 3.954, "c": 6.904, "beta": 116.62}, "sites": [["Y", "4i", 0.3567, 0, 0.2281], ["Co", "4i", 0.3699, 0, 0.8037], ["Ga", "2a", 0, 0, 0], ["Ga", "4i", 0.1452, 0, 0.4453]], "relaxed_in": "r²SCAN", "starting_structure": "a calculated one from the Alexandria database"}, "values": {"filled_shells": {"Y 4d": {"electrons_per_atom": 2.1, "centre_eV": -2.28, "lower_mark_eV": -6.4, "upper_mark_eV": -0.4}, "Co 3d": {"electrons_per_atom": 7.9, "centre_eV": -1.7, "lower_mark_eV": -3.0, "upper_mark_eV": -0.7}, "Ga 4s": {"electrons_per_atom": 1.1, "centre_eV": -6.8, "lower_mark_eV": -9.3, "upper_mark_eV": -2.7}, "Ga 4p": {"electrons_per_atom": 2.3, "centre_eV": -3.05, "lower_mark_eV": -7.0, "upper_mark_eV": -0.7}}, "states_at_the_fermi_level_per_eV_per_atom": 0.6, "mean_states_per_eV_per_atom_in_ranges_from_the_fermi_level": {"−1.5 to 0 eV": 1.03, "−0.3 to 0 eV": 0.55, "0 to 0.3 eV": 0.56, "0 to 1.5 eV": 0.6}, "shares_at_the_fermi_level_percent": {"Co 3d": 37, "Y 4d": 31, "Ga 4p": 22, "Ga 4s": 2, "the rest": 8}, "states_at_the_fermi_level_per_eV_per_atom_of_its_element": {"Y 4d": 0.65, "Co 3d": 0.78, "Ga 4s": 0.033, "Ga 4p": 0.3}}, "ground_state": {"method": "r²SCAN", "program": "our DFT code", "energy_above_hull_meV_per_atom": 97, "magnetic_order": "antiferromagnetic"}, "notes_on_the_results": {"notes": ["Within 1.5 eV of the Fermi level the density of states, per eV and atom and averaged over about 0.1 eV, is highest (1.71) at −1.00 eV. It stays above half of that from −2.38 to −0.63 eV, which reaches beyond those 1.5 eV. Within 1.5 eV of the Fermi level it is lowest (0.48) at +0.95 eV.", "The remaining notes are on the crystal's structure and ground state.", "In its magnetic order, a distortion strains the crystal by up to 0.2% and shifts atoms by up to 0.01 Å, which is averaged out in the structure that is given."]}, "run_times": {"this_property": ["Our DFT code, r²SCAN single point with density of states (14 atoms, 210 k-points, 1,430-point k-mesh for the density of states, spin-polarised): 2.8 min on 16 vCPUs (AMD EPYC)."]}}